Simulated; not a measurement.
{"formula": "C7H6N2O5", "space_group": "Cc", "property": "spin–orbit splittings at the band edges", "method": {"name": "r²SCAN with spin–orbit coupling", "program": "dft", "known_error": "In our tests on 11 semiconductors with no atom heavier than tellurium, r²SCAN's split-off energies were typically 5% under the measured ones (in Carrier and Wei, arXiv:cond-mat/0403409), while its gaps are usually too narrow, and its spin splittings have had only one test against measurement (Sakano et al., arXiv:1205.3005)."}, "notes": ["The bands, and so the gap, were made self-consistent with spin–orbit coupling, with no atom moved.", "Coordinates of k are in the reciprocal axes of the conventional cell.", "The remaining notes are on the crystal's structure and ground state.", "In a crystal of molecules, the gap in r²SCAN+rVV10 was typically 35 to 45% narrower than by G₀W₀ in our tests."], "caution": "The crystal's structure or ground state is in some doubt; see the notes after the results.", "values": {"r²SCAN_gap_without_the_coupling_eV": 2.74, "r²SCAN_gap_with_the_coupling_eV": 2.74, "valence_top_at": "near k = (0.23, 0.6, −0.25)", "conduction_bottom_at": "near k = (0.12, 0.96, 0)", "valence_spin_splitting_meV": 0, "conduction_spin_splitting_meV": 0}, "structure": {"cell": {"a": 3.552, "b": 14.703, "c": 14.578, "beta": 92.3}, "sites": [["C", "4a", 0, 0.0228, 0], ["C", "4a", 0.0593, 0.0662, 0.4725], ["C", "4a", 0.0934, 0.0479, 0.0894], ["C", "4a", 0.1977, 0.1284, 0.5367], ["C", "4a", 0.2464, 0.0148, 0.6522], ["C", "4a", 0.2724, 0.1984, 0.7638], ["C", "4a", 0.2968, 0.1069, 0.6282], ["H", "4a", 0.1163, 0.2607, 0.7484], ["H", "4a", 0.0589, 0.1173, 0.1118], ["H", "4a", 0.0826, 0.1456, 0.786], ["H", "4a", 0.3827, 0.4275, 0.4522], ["H", "4a", 0.4936, 0.2106, 0.8159], ["H", "4a", 0.4911, 0.4116, 0.903], ["O", "4a", 0.091, 0.2817, 0.5535], ["O", "4a", 0.0876, 0.4751, 0.2904], ["O", "4a", 0.2724, 0.0983, 0.2613], ["O", "4a", 0.4036, 0.2368, 0.437], ["O", "4a", 0.4548, 0.1717, 0.6808], ["N", "4a", 0.2355, 0.2229, 0.5074], ["N", "4a", 0.3749, 0.0215, 0.241]], "relaxed_in": "r²SCAN+rVV10", "starting_structure": "a measured one from the Crystallography Open Database"}, "ground_state": {"method": "r²SCAN+rVV10", "program": "dft", "energy_above_hull_meV_per_atom": 578, "magnetic_order": "none"}, "notes_on_the_results": {"notes": ["Without the coupling, neither edge is a threefold level that lies clear of the other bands, so no split-off energy is given.", "Spins at the valence edge: the band's two branches lie within 1 meV of each other. The edge is a valley away from the k-points at which time reversal makes them meet, so it has no linear coefficient.", "Spins at the conduction edge: the band's two branches lie within 1 meV of each other. The edge is a valley away from the k-points at which time reversal makes them meet, so it has no linear coefficient.", "The remaining notes are on the crystal's structure and ground state.", "Its volume ends 9% smaller and its cell's a ends 8% shorter than in the measured structure from which it began. The calculation leaves out thermal and zero-point expansion."]}, "run_times": {"this_property": ["r²SCAN single point, 2 runs (40 atoms): 8 s (40 k-points) and 17 s (144 k-points) on 16 vCPUs (AMD EPYC).", "r²SCAN single point with band energies, 2 runs (40 atoms, 40 k-points): 14 s (bands at 27 k-points) and 18 s (bands at 56 k-points) on 16 vCPUs (AMD EPYC).", "r²SCAN+SOC single point with band energies (40 atoms, 40 k-points, with a search for the band edges over many further k-points): 1.9 min on 16 vCPUs (AMD EPYC).", "Together these used 46 vCPU-minutes."]}}